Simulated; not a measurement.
{"formula": "Ta2CTe2", "space_group": "P-3m1", "property": "relaxed structure and formation energy", "method": {"name": "r²SCAN+rVV10", "program": "dft", "known_error": "On layered crystals in our tests, it missed measured formation enthalpies by 0.08 eV per atom and volumes by 1.9% on average. Its competing phases and elements may have used one too. Put on one zero, their energies agreed within 0.13 meV per atom in nine of ten, but about one magnetic run in fifty ended in another state."}, "notes": ["A learned potential took the relaxation's first steps, and DFT finished it. No distortion of lower symmetry was looked for, except any that an order of spins or orbitals brings, so the crystal may be unstable against one.", "The values with spin–orbit coupling rest on a further run, with no atom moved. All the others leave it out.", "The hull is built from a list of measured and predicted phases of these elements, in the same method. Most of those were relaxed by a learned potential and then loosely by DFT, which in a few left the potential's cell as it was.", "In our tests the cohesive energies of 22 transition metals missed by 0.4 eV per atom on average, and a compound carries its elements' errors in proportion.", "The states at the Fermi level are averaged over about 0.1 eV.", "The formation energy is relative to bcc Ta, graphite and trigonal Te."], "structure": {"cell": {"a": 3.419, "c": 9.741}, "sites": [["Ta", "2d", "1/3", "2/3", 0.1127], ["C", "1a", 0, 0, 0], ["Te", "2d", "1/3", "2/3", 0.6815]], "relaxed_in": "r²SCAN+rVV10", "before_relaxation": {"source": "a calculated one from the Open Quantum Materials Database", "space_group": "P-3m1", "cell": {"a": 3.427, "c": 10.278}, "sites": [["Ta", "2d", "1/3", "2/3", 0.1079], ["C", "1a", 0, 0, 0], ["Te", "2d", "1/3", "2/3", 0.6946]]}}, "values": {"formation_energy_eV_per_atom": -0.558, "energy_above_hull_meV_per_atom": 0, "cohesive_energy_eV_per_atom": 6.44, "band_gap_eV": 0.0, "states_at_fermi_level_per_eV_per_atom": 0.17, "unenhanced_sommerfeld_coefficient_mJ_per_K2_per_mol_of_atoms": 0.41, "density_g_per_cm3": 10.59, "volume_Å3_per_atom": 19.73, "magnetic_order": "none", "formation_energy_with_spin_orbit_eV_per_atom": -0.552, "band_gap_with_spin_orbit_eV": 0.0, "states_at_fermi_level_with_spin_orbit_per_eV_per_atom": 0.18, "dimensions_of_bonding": 2, "is_polar": false, "nearest_neighbours_Å": {"Ta–C": 2.26, "Ta–Te": 2.81}, "neighbours": {"Ta": "3 C at 2.26 Å, 3 Te at 2.81 Å and 3 Ta at 2.95 Å [TaC₃Te₃ octahedron, angles 75 to 98°]", "C": "6 Ta at 2.26 Å", "Te": "3 Ta at 2.81 Å"}, "lowest_mixture_of_other_formulas": [{"formula": "Ta4CTe8", "space_group": "Pbam", "share_of_atoms": 0.433, "formation_energy_eV_per_atom": -0.446, "structure_is_by_analogy": true}, {"formula": "Ta6C5", "space_group": "P3_112", "share_of_atoms": 0.367, "formation_energy_eV_per_atom": -0.744, "structure_is_by_analogy": true}, {"formula": "TaTe2", "space_group": "C2/m", "share_of_atoms": 0.2, "formation_energy_eV_per_atom": -0.428, "structure_is_from": "the Materials Project"}], "energy_above_that_mixture_meV_per_atom": -6}, "notes_on_the_results": {"notes": ["Through its 3 C and 3 Te, Ta shares edges with 9 Ta, and corners with 3 Ta (Ta–C–Ta 180°).", "The strongest bonds, judged by their lengths, form layers, and the shortest contact between those is Te–Te at 4.05 Å.", "Another structure of this formula, one built by analogy with a form of Ta₂CS₂, in space group R-3m, lies 9 meV per atom above the crystal.", "The relaxed crystal is itself among the listed phases, one built by analogy with a form of Ta₂CS₂.", "No lower state came from starting with parallel spins.", "It has no gap, as the valence and conduction bands overlap, by at least 0.65 eV.", "With spin–orbit coupling it has no gap, as the valence and conduction bands overlap by at least 0.69 eV. Without it there is none, as they overlap by at least 0.65 eV. The two overlaps come from different k-points, so a change in them needn't all be the coupling's."]}, "run_times": {"relaxation_and_ground_state": ["The learned potential PET-MAD, first guess at the structure, which DFT may not use (5 atoms): 11 s on 4 vCPUs (AMD EPYC).", "r²SCAN+rVV10 single point, 4 runs (5 atoms): from 8 s (400 k-points, light settings) to 12 s (144 k-points, spin-polarised) on 4 vCPUs (AMD EPYC), summing to 41 s.", "r²SCAN+rVV10 relaxation, 2 runs (5 atoms, 7 steps): 9 s (484 k-points) and 13 s (900 k-points) on 16 vCPUs (AMD EPYC).", "r²SCAN+rVV10 single point with band energies, 2 runs (5 atoms, 576 k-points): 8 s (bands at 267 k-points) and 10 s (bands at 848 k-points) on 16 vCPUs (AMD EPYC).", "r²SCAN+rVV10 single point with band energies, 2 runs (5 atoms, 576 k-points): 9 s (bands at 11 k-points) and 9 s (bands at 8 k-points) on 4 vCPUs (AMD EPYC).", "r²SCAN+rVV10 single point with density of states (5 atoms, 225 k-points, 1,800-point k-mesh for the density of states): 10 s on 4 vCPUs (AMD EPYC).", "r²SCAN+rVV10+SOC single point with density of states (5 atoms, 225 k-points, 1,800-point k-mesh for the density of states): 14 s on 16 vCPUs (AMD EPYC).", "r²SCAN+rVV10+SOC single point with band energies (5 atoms, 225 k-points, bands at 11 k-points): 18 s on 4 vCPUs (AMD EPYC).", "Together these used 21 vCPU-minutes."]}}